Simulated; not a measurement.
{"material": "amorphous SiO₂/largely crystalline HfO₂ with an oxide layer of Rb", "family": "dipole layers between amorphous silica and largely crystalline hafnia", "design": {"dopant": "Rb", "codopant": null, "share": 50}, "added_cations_1e14_per_cm2": {"Rb": 7.26}, "method": "Learned potentials made this structure. NEP89 quenched the two films, and PET-MAD relaxed them, and then, with every mass set to 25 u, melted the middle of the stack at 5000 K, held it at 3200 K for 4.5 ps, cooled it to 1400 K in 9 ps and then to 100 K, and relaxed it. r²SCAN at 500 eV (PAW, Γ point, dipole correction) then relaxed it for up to 12 steps, towards 0.12 eV/Å. Atoms tagged 0 stayed where the potentials put them, and those tagged 2 moved as one body. The undoped stacks' and crystalline oxides' values were calculated beforehand in the DFT code, with the same PAW files. A threshold shift is the vacuum step of a blank, which is the same stack with a layer of HfO₂, less this stack's.", "check_against_measurements": "This method missed its check: for six elements, differences between mean shifts were 0.32 V off, where 0.25 was allowed and predicting no change gives 0.44. That supports a large change's direction, and not its size. The other quantities are unchecked. No measured shift was compared for Rb.", "limits": "There is no silicon channel, gate metal or fixed charge, and the layer was put at the interface by hand. The potentials have no explicit long-range electrostatics. PET-MAD's energies favour large dipoles more than r²SCAN's do, so it probably exaggerates differences between layers. The slab's free faces can set its gap. The melt's height is fixed by an assumed volume for each oxide, which the added thickness mostly repeats.", "note": "This is one small glass. Its step scatters from glass to glass by 0.6 to 1.2 V, depending on the layer, so only the mean of many is a prediction. A state's shares are as the DFT code divides it among the atoms, and another division would give other shares.", "zero_of_the_shifts": "The blank only adds HfO₂ to HfO₂, which should shift nothing, yet its vacuum step lies 0.26 ± 0.05 V from that of the stack with no layer, for an unknown cause. So the zero of these shifts is unsure by about that much, and those from the blank were mostly more negative than the measured ones.", "threshold_shift_of_all_cells_V": {"mean": -2.166, "standard_error": 0.126, "cells": 112, "mean_from_the_stack_with_no_layer": -1.906}, "r2SCAN": {"vacuum_step_hafnia_less_silica_eV": 1.7, "slab_gap_eV": 2.07, "highest_filled_state_shares": {"O": 0.95, "Si": 0.0, "Hf": 0.04, "Rb": 0.01}, "lowest_empty_state_shares": {"O": 0.63, "Si": 0.35, "Hf": 0.0, "Rb": 0.01}, "threshold_shift_V": -3.259, "largest_force_left_eV_per_angstrom": 0.19, "dopants": {"Rb": {"effective_coordination_number": 4.96, "oxygen_bond_angstrom": 2.858, "share_of_its_oxygens_on_Si": 0.5, "share_of_its_oxygens_on_Hf": 0.57}}, "Si_O_Si_bridges": 46, "oxygens_on_one_Si": 4, "O_O_bonds": 0}, "structure_from_the_learned_potentials": {"cell_angstrom": [10.5, 10.5, 29.0], "elements": "O O Si O O O O Si Si O O Si O O O Si O O Si Si Si O O Si O O O Si O O Si Si O O O O O Si Si O O O Si Si O O Si O O Si O O O O O O O O O Si O Si Si O O O O Si Si O O Si O Hf O Hf O Hf Hf O O Hf Hf O O O O Hf O O O O O O O Hf O Hf O Hf O Hf O O Hf O O Hf O O O Hf O Hf O O O O O Hf O O O Hf O O O O Hf Hf O Hf Hf Hf O O O Hf O O O O O Hf O O Rb Rb Rb O Rb Rb O Rb Rb Rb", "tags": "011101000101001110010010000011001100010010101110111010100001101011110111112211121121222211222112111112122111222222221111121112121221121222211222111111111111", "positions_angstrom": [[2.293, 9.936, 7.0], [3.77, 1.576, 12.532], [5.388, 7.077, 12.116], [4.393, 5.972, 12.85], [10.026, 10.475, 7.205], [9.682, 6.299, 12.079], [7.614, 9.796, 5.896], [3.198, 8.731, 6.405], [0.568, 2.601, 8.473], [2.111, 10.495, 11.348], [9.346, 1.275, 5.108], [4.522, 1.883, 11.153], [1.461, 1.271, 8.48], [9.196, 4.045, 5.239], [5.661, 2.935, 11.683], [6.566, 5.881, 9.549], [7.01, 7.044, 12.588], [6.15, 9.936, 8.052], [1.002, 10.329, 7.899], [3.346, 2.324, 13.952], [3.392, 6.002, 7.281], [3.493, 7.612, 7.558], [7.714, 4.636, 12.177], [0.441, 7.893, 5.605], [5.853, 1.203, 6.09], [0.282, 7.858, 7.247], [1.754, 5.787, 7.348], [6.083, 5.442, 6.547], [6.776, 4.274, 9.785], [5.361, 0.574, 10.518], [0.398, 6.431, 8.057], [9.341, 2.633, 6.029], [5.429, 6.553, 10.513], [3.715, 2.486, 9.881], [2.081, 8.043, 5.333], [0.166, 2.857, 6.931], [4.703, 9.292, 5.924], [3.09, 3.923, 9.466], [6.062, 10.117, 6.435], [10.09, 9.16, 5.024], [2.898, 3.9, 13.397], [6.029, 2.026, 8.551], [3.072, 5.152, 12.356], [9.2, 10.286, 5.8], [0.816, 9.443, 9.244], [1.514, 3.75, 9.106], [0.796, 9.878, 10.84], [9.614, 5.577, 7.461], [9.931, 0.297, 11.14], [7.072, 3.519, 11.201], [9.756, 2.372, 9.387], [6.267, 6.156, 7.99], [1.731, 6.118, 12.216], [4.55, 5.86, 6.08], [8.118, 2.279, 11.327], [10.116, 6.56, 5.093], [7.469, 5.895, 5.774], [5.995, 3.833, 6.551], [8.076, 2.392, 7.008], [6.34, 0.583, 9.197], [4.548, 2.167, 15.02], [9.087, 5.544, 5.885], [8.996, 1.329, 10.343], [3.85, 4.76, 8.251], [0.532, 8.403, 11.559], [3.274, 4.77, 10.81], [7.95, 6.497, 10.179], [0.532, 6.816, 11.325], [6.465, 2.39, 7.033], [7.873, 0.386, 9.639], [0.533, 6.494, 9.69], [8.118, 6.167, 11.779], [4.671, 5.473, 18.409], [8.388, 8.873, 19.377], [4.659, 0.686, 21.967], [8.151, 1.947, 23.546], [8.737, 8.418, 17.456], [2.721, 8.958, 18.348], [1.085, 6.242, 19.824], [6.397, 3.098, 23.975], [4.678, 8.636, 18.896], [10.003, 6.87, 17.221], [9.897, 4.533, 22.443], [10.272, 2.053, 19.483], [4.659, 5.935, 21.961], [9.904, 0.657, 23.92], [1.148, 0.691, 21.962], [4.653, 7.195, 23.543], [4.873, 8.526, 12.351], [8.049, 0.306, 18.438], [9.907, 8.348, 23.973], [8.155, 8.663, 22.16], [4.656, 8.662, 22.154], [6.603, 9.979, 20.373], [3.223, 1.961, 20.03], [4.652, 1.948, 23.546], [5.937, 2.067, 19.818], [4.863, 6.758, 19.84], [9.696, 2.878, 16.544], [3.343, 1.217, 16.682], [3.583, 2.996, 17.63], [1.149, 1.948, 23.544], [10.467, 6.591, 15.431], [1.148, 3.415, 22.153], [1.15, 7.198, 23.54], [2.838, 7.246, 19.865], [0.813, 5.192, 18.121], [7.988, 1.514, 19.91], [6.408, 0.657, 23.917], [4.651, 3.409, 22.151], [2.901, 5.906, 23.905], [9.904, 9.785, 22.446], [8.147, 5.941, 21.962], [2.9, 4.528, 22.44], [8.149, 3.414, 22.155], [1.143, 5.938, 21.959], [6.947, 7.288, 19.618], [2.879, 4.638, 20.345], [6.188, 4.824, 20.365], [9.905, 3.663, 18.238], [1.158, 7.782, 18.046], [2.901, 8.345, 23.971], [1.855, 0.456, 18.058], [4.344, 3.62, 19.406], [9.957, 4.748, 20.371], [6.402, 5.906, 23.919], [9.664, 7.167, 19.71], [6.401, 8.347, 23.976], [4.839, 0.329, 19.759], [6.407, 9.781, 22.448], [8.159, 0.69, 21.964], [1.456, 1.1, 19.934], [8.073, 5.541, 19.778], [6.4, 4.532, 22.445], [8.073, 3.374, 19.128], [9.899, 3.099, 23.973], [2.901, 0.656, 23.913], [8.153, 7.195, 23.547], [2.9, 3.097, 23.971], [2.837, 9.96, 20.26], [9.824, 9.948, 20.351], [1.154, 8.665, 22.149], [9.898, 5.907, 23.915], [2.904, 9.781, 22.446], [2.148, 1.649, 14.797], [3.228, 9.525, 16.465], [3.73, 8.904, 9.929], [10.077, 0.218, 16.448], [10.336, 4.141, 14.285], [8.658, 5.417, 17.814], [6.722, 2.892, 16.695], [2.49, 9.212, 13.8], [4.86, 0.622, 17.796], [2.889, 5.378, 16.311], [6.973, 10.138, 12.744], [6.056, 8.78, 16.637]]}, "structure_after_r2SCAN": {"cell_angstrom": [10.5, 10.5, 29.0], "elements": "O O Si O O O O Si Si O O Si O O O Si O O Si Si Si O O Si O O O Si O O Si Si O O O O O Si Si O O O Si Si O O Si O O Si O O O O O O O O O Si O Si Si O O O O Si Si O O Si O Hf O Hf O Hf Hf O O Hf Hf O O O O Hf O O O O O O O Hf O Hf O Hf O Hf O O Hf O O Hf O O O Hf O Hf O O O O O Hf O O O Hf O O O O Hf Hf O Hf Hf Hf O O O Hf O O O O O Hf O O Rb Rb Rb O Rb Rb O Rb Rb Rb", "tags": "011101000101001110010010000011001100010010101110111010100001101011110111112211121121222211222112111112122111222222221111121112121221121222211222111111111111", "positions_angstrom": [[2.293, 9.936, 7.0], [3.59, 1.758, 12.426], [5.537, 7.29, 12.083], [4.484, 6.185, 12.74], [10.026, 10.475, 7.205], [9.751, 6.161, 12.019], [7.614, 9.796, 5.896], [3.198, 8.731, 6.405], [0.568, 2.601, 8.473], [2.079, 10.324, 11.451], [9.346, 1.275, 5.108], [4.483, 1.927, 11.11], [1.461, 1.271, 8.48], [9.196, 4.045, 5.239], [5.635, 2.93, 11.684], [6.587, 5.936, 9.554], [7.128, 7.107, 12.555], [6.15, 9.936, 8.052], [1.002, 10.329, 7.899], [3.354, 2.664, 13.805], [3.392, 6.002, 7.281], [3.493, 7.612, 7.558], [7.649, 4.676, 12.178], [0.441, 7.893, 5.605], [5.853, 1.203, 6.09], [0.282, 7.858, 7.247], [1.754, 5.787, 7.348], [6.083, 5.442, 6.547], [6.673, 4.323, 9.802], [5.298, 0.605, 10.497], [0.398, 6.431, 8.057], [9.341, 2.633, 6.029], [5.526, 6.76, 10.47], [3.702, 2.543, 9.835], [2.081, 8.043, 5.333], [0.166, 2.857, 6.931], [4.703, 9.292, 5.924], [3.072, 3.972, 9.46], [6.062, 10.117, 6.435], [10.09, 9.16, 5.024], [2.906, 4.193, 13.25], [6.029, 2.026, 8.551], [3.15, 5.42, 12.236], [9.2, 10.286, 5.8], [0.829, 9.461, 9.243], [1.5, 3.764, 9.1], [0.729, 9.879, 10.856], [9.614, 5.577, 7.461], [9.983, 0.432, 11.096], [7.024, 3.56, 11.204], [9.73, 2.408, 9.341], [6.267, 6.156, 7.99], [1.84, 6.416, 12.086], [4.55, 5.86, 6.08], [8.094, 2.351, 11.279], [10.116, 6.56, 5.093], [7.469, 5.895, 5.774], [5.995, 3.833, 6.551], [8.076, 2.392, 7.008], [6.325, 0.582, 9.221], [4.702, 2.581, 14.688], [9.087, 5.544, 5.885], [8.966, 1.383, 10.33], [3.85, 4.76, 8.251], [0.201, 8.449, 11.476], [3.297, 4.924, 10.716], [8.025, 6.446, 10.14], [0.499, 6.899, 11.283], [6.465, 2.39, 7.033], [7.871, 0.42, 9.613], [0.553, 6.52, 9.662], [8.168, 6.162, 11.755], [5.076, 6.392, 18.128], [8.794, 9.797, 19.147], [5.074, 1.615, 21.734], [8.566, 2.877, 23.313], [9.113, 9.298, 17.215], [3.14, 9.748, 18.188], [1.47, 7.098, 19.58], [6.812, 4.028, 23.742], [5.098, 9.493, 18.769], [10.39, 7.752, 16.995], [10.312, 5.462, 22.211], [10.669, 2.943, 19.264], [5.073, 6.864, 21.729], [10.319, 1.586, 23.687], [1.562, 1.62, 21.73], [5.068, 8.124, 23.31], [5.052, 8.738, 12.344], [8.489, 1.233, 18.222], [10.322, 9.277, 23.74], [8.569, 9.593, 21.927], [5.071, 9.591, 21.922], [7.043, 10.918, 20.136], [3.571, 2.847, 19.73], [5.067, 2.877, 23.313], [6.297, 2.958, 19.526], [5.243, 7.593, 19.666], [9.949, 3.688, 16.393], [3.723, 1.916, 16.54], [4.08, 3.797, 17.32], [1.564, 2.877, 23.312], [10.888, 7.514, 15.183], [1.563, 4.344, 21.921], [1.565, 8.128, 23.307], [3.219, 8.114, 19.638], [1.179, 6.038, 17.856], [8.359, 2.418, 19.707], [6.822, 1.586, 23.685], [5.066, 4.338, 21.918], [3.315, 6.835, 23.672], [10.319, 10.714, 22.214], [8.562, 6.87, 21.73], [3.314, 5.458, 22.208], [8.563, 4.343, 21.923], [1.557, 6.868, 21.727], [7.345, 8.191, 19.358], [3.332, 5.553, 20.087], [6.568, 5.749, 20.119], [10.247, 4.537, 18.048], [1.568, 8.604, 17.789], [3.316, 9.275, 23.738], [2.237, 1.218, 17.831], [4.745, 4.469, 19.134], [10.368, 5.654, 20.122], [6.817, 6.835, 23.686], [10.063, 8.065, 19.431], [6.816, 9.276, 23.744], [5.242, 1.171, 19.54], [6.822, 10.71, 22.216], [8.574, 1.619, 21.732], [1.816, 1.935, 19.7], [8.463, 6.458, 19.553], [6.815, 5.462, 22.213], [8.438, 4.287, 18.938], [10.314, 4.028, 23.74], [3.316, 1.585, 23.681], [8.568, 8.124, 23.314], [3.315, 4.026, 23.738], [3.248, 10.842, 20.044], [10.273, 10.844, 20.099], [1.568, 9.594, 21.916], [10.312, 6.836, 23.682], [3.319, 10.71, 22.213], [2.239, 2.122, 14.799], [3.711, 10.227, 16.285], [3.698, 8.898, 10.004], [10.427, 1.084, 16.253], [10.756, 4.886, 14.325], [9.022, 6.324, 17.571], [7.093, 3.502, 16.551], [2.189, 9.408, 14.106], [5.283, 1.384, 17.576], [3.266, 6.149, 16.121], [6.034, 10.803, 13.752], [6.45, 8.618, 16.595]]}, "run_times": ["melt and quench of 2 cells with the learned potential PET-MAD, 64 runs (156 atoms): 2,021 to 5,232 s each on 4 vCPUs (AMD EPYC, Intel Xeon).", "r²SCAN relaxation, 121 runs (156 atoms): 140 to 1,164 s each on 16 vCPUs (AMD EPYC, Intel Xeon).", "HSE06 single point, 4 runs (156 atoms): 389 to 1,005 s each on 16 vCPUs (AMD EPYC, Intel Xeon)."]}